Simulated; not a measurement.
{"formula": "ZnMnSnO4", "space_group": "P4_122", "property": "band gap and magnetic moments under pressure", "method": {"name": "r²SCAN+U (U = 1.7 eV on Mn), from cells of slightly less and more volume with the shape and atoms relaxed, at 0 K", "program": "dft", "known_error": "In our tests of r²SCAN on nine mostly stiff crystals without moments, the gap's dE/d ln V was on average 1.0 eV from the measured one and its dE/dP 7 meV per GPa, though a soft crystal's error per GPa can be many times that, and those tests say nothing of a magnet's slopes."}, "notes": ["The slopes leave out spin–orbit coupling, which can change them.", "The remaining notes are on the crystal's structure and ground state.", "In our tests on oxides of divalent Mn or Ni, the gap in r²SCAN with a U was mostly too narrow, by up to 1.8 eV.", "r²SCAN+U can choose the wrong magnetic order, or give one to a crystal that really has none."], "structure": {"cell": {"a": 6.229, "c": 8.743}, "sites": [["Zn", "4a", 0, 0.2292, 0], ["Mn", "4c", 0.2506, 0.2506, 0.375], ["Sn", "4b", 0.5, 0.2383, 0], ["O", "8d", 0.0204, 0.2562, 0.7585], ["O", "8d", 0.259, 0.4763, 0.987]], "relaxed_in": "r²SCAN+U (U = 1.7 eV on Mn)", "starting_structure": "a calculated one from the Open Quantum Materials Database"}, "values": {"gap_slope_with_pressure_meV_per_GPa": 8.7, "gap_slope_with_log_volume_eV": -1.34, "least_direct_gap_slope_with_log_volume_eV": -1.34, "log_moment_slope_with_log_volume": 0.03, "hydrostatic_bulk_modulus_GPa": 154}, "ground_state": {"method": "r²SCAN+U", "program": "dft", "energy_above_hull_meV_per_atom": 0, "band_gap_eV": 1.68, "band_gap_with_spin_orbit_eV": 1.68, "magnetic_order": "antiferromagnetic"}, "notes_on_the_results": {"notes": ["With 2% less and more volume (steps of 0.02 in ln V), and the shape and atoms relaxed, in the same magnetic order, the pressure changes by +3.21 and −2.94 GPa, which is a bulk modulus of 154 GPa. Each 1% of volume changes a by 0.33% and c by 0.35%.", "The r²SCAN+U gap changes by +27 meV when squeezed and by −27 meV when stretched, so dE/d ln V is −1.34 eV and dE/dP is 8.7 meV per GPa.", "The gap stays direct, so the least direct gap has nearly the same slope.", "The integral of the spin density's size, which is 0.71 μB per atom, changes by −0.07% when squeezed and by +0.06% when stretched, so d ln m/d ln V is 0.03."]}, "run_times": {"this_property": ["r²SCAN+U relaxation in a fixed cell, 5 runs (28 atoms, 108 k-points, spin-polarised): from 50 s (3 steps) to 87 s (5 steps) on 16 vCPUs (AMD EPYC), summing to 5.6 min.", "r²SCAN+U single point with band energies, 3 runs (28 atoms, 108 k-points, bands at 20 k-points, spin-polarised): 31 to 38 s each on 16 vCPUs (AMD EPYC), summing to 1.7 min.", "Together these used 1.9 vCPU-hours."]}}